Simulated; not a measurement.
{"reaction": "[Ti(NH₃)(H₂O)₅]³⁺ ⇌ [Ti(NH₃)(OH)(H₂O)₄]²⁺ + H⁺", "what": "Loss of a proton from Ti(III) with 1 × ammonia, at a net charge of +3", "ligand": {"name": "ammonia", "as_a_neutral_molecule": "NH₃", "SMILES_without_its_movable_protons,_and_with_its_donors_numbered": "[NH3:1]"}, "about": "An equilibrium in water at 25 °C and infinite dilution, of the sort that decides what wet etches, cleans and polishes dissolve and keep in solution. A complex here has one central atom, and is given in its lowest form found, with whatever number of bound waters that has. Ions and ligands are crossed to fill series, so many of these species would really precipitate, polymerise or react further, or form too slowly to be seen, and none of that is considered.", "series": ["Loss of a proton from M(III) with 1 × ammonia, at a net charge of +3", "Loss of a proton from Ti(III) with 1 × L, at a net charge of +3", "Loss of a proton from Ti(III) with n × ammonia, at a net charge of +3", "Loss of a proton from Ti(III) with 1 × ammonia, at a net charge of q"], "method": {"solvent": "There are two models of the water, both inside a continuum. The fuller one gives each solute 12 explicit outer waters, beyond any that are bound to its centre. The other has no outer waters. The continuum has no hydrogen bonds, and hydrates small or highly charged ions too weakly, so without outer waters a reaction that neutralises charge is often too favourable by many powers of ten.", "structures": "The learned potential OrbMol-v2, with a cheap continuum and corrections from DFT, searched the number of bound waters, the donors, the protons' places, the shape and the conformation. The lowest forms were then relaxed in B3LYP-D4 by PySCF, in C-PCM water with SMD's radii, with def2-SVP on H to F, def2-TZVP on heavier atoms (less the main groups' f functions), and diffuse functions on N, chalcogens and halogens. They were ranked by their free energy in ωB97M-V, the main method, less 8 kJ/mol for each bound water, which is our estimate of its gain from outer waters. The lowest was given outer waters, as were any close second and any likely form with one or two more bound waters, which may last only among outer ones. The lowest of those was then taken, by that method and the potential's vibrations, or by DFT's own where those were in doubt. It's used in every method. The model with no outer waters uses the form from which that cluster was begun, which needn't be its own lowest. Except under its clusters, a species is described below as it is with no outer waters.", "outer_waters": "The learned potential searched about 250 arrangements of the outer waters on that form, and B3LYP-D4 relaxed the whole of the likeliest cluster in which the solute keeps its protons and ligands. Its vibrations are from one-sided differences of DFT's forces, less the potential's estimate of their anharmonic error. A solute X has the chemical potential of X(H₂O)₁₂, less that of (H₂O)₁₂ at a twelfth of the liquid's concentration. One minimum so stands for the liquid's many arrangements. Bound waters may come off as it relaxes, which leaves more than 12 outer ones, and those further ones are subtracted at water's own chemical potential. The solute's conformation isn't searched again among the waters, so it may keep an inner hydrogen bond that they would really open. A free ligand, or an ion with only water's ligands, usually has the mean of two or three independent searches. Any CCSD(T) value with outer waters is ωB97M-V's, plus what CCSD(T) changes in the reaction without them, in which each proton is for this counted as H₃O⁺ less H₂O. There is none if a species has another form among the waters.", "free_energies": "All methods share the terms for nuclear motion: a rigid rotor with B3LYP-D4's unscaled harmonic vibrations, from differences of its forces, with Grimme's free-rotor entropy for modes under about 100 cm⁻¹. Small imaginary wavenumbers, which waters' nearly free turns often give, count as real. The terms include the spin's multiplicity and the symmetry number, which for a complex and its clusters is that of its donors on the nearest ideal polyhedron, halved if it's chiral and its ligand isn't. A linear complex has the whole molecule's, if that is larger. Other forms, conformers and orbital degeneracy aren't counted. Solutes are at 1 mol/L, and water is the pure liquid.", "stand_ins": "So it searched again, with a closed-shell element standing in for the centre, for the outer waters of [Ti(NH₃)(H₂O)₅]³⁺, and for the outer waters of [Ti(NH₃)(OH)(H₂O)₄]²⁺. DFT relaxed both results with the real element, and the second was taken if it was clearly lower or a new form.", "energies": "Final energies are single points by PySCF, in the def2-TZVPD basis with density fitting, in SMD's continuum of water at 25 °C, with SMD18's radii for Br and I and at least 2 Å for each metal. Elements past Kr have def2's scalar-relativistic core potentials, and there is no other relativity, no spin–orbit coupling and no counterpoise correction. The second continuum is C-PCM, with 1.2 times the van der Waals radii (1.32 Å for H, and at least 2.4 Å for metals) and no surface tensions. The values in a vacuum are on the same structures. There most ions with two or more negative charges don't bind their last electrons, which only the basis holds in. Open shells are unrestricted. Several fillings of the centre's open shell were tried where its levels lie close.", "water": "With outer waters, a water molecule's chemical potential is the step from (H₂O)₁₂ to (H₂O)₁₃, by the means of about 16 searches of each. Without them, it's that of one molecule in the continuum, at 55.34 mol/L.", "protons": "With outer waters, the proton's chemical potential is calculated, as the step from (H₂O)₁₂ to H⁺(H₂O)₁₂. Without them it isn't calculated: its hydration free energy is −1112.5 kJ/mol, which Tissandier and colleagues derived from measurements (as given by Kelly, Cramer and Truhlar, J. Phys. Chem. B 111, 408).", "properties": "Charges, spins and Wiberg's bond orders are of ωB97M-V's orbitals in SMD, in intrinsic atomic orbitals that are built on the free atoms' Hartree–Fock orbitals. The frontier levels are that calculation's too, where the lowest empty one is often a diffuse state, and the dipole is about the centre of mass.", "tests": "Of 464 species that were searched again with twice the starts, 13 came out over 14 kJ/mol lower with outer waters, which is 2.5 powers of ten in a constant, and 13 as much higher. The largest fall was 25 kJ/mol. Of 925 searches of outer waters on ions that had several, 1 ended over 25 kJ/mol above their middle one, or the lower of two. Such a stray is left out, but wouldn't be noticed in a complex with a ligand, which nearly always has only one. In 189 reactions with no outer waters, ωB97M-V/def2-QZVPPD was 2.9 kJ/mol from the main method on average (4.2% of their free energies' mean size). In 189 reactions with no outer waters, ωB97M-V by Psi4 was 0.9 kJ/mol from the main method on average (1.3% of their free energies' mean size).", "runs": "The runs below include those on rival forms, whose warnings needn't apply to the forms that are used."}, "results": [{"model": "with 12 outer waters", "equation": "[Ti(NH₃)(H₂O)₅]³⁺ ⇌ [Ti(NH₃)(OH)(H₂O)₄]²⁺ + H⁺", "known_error": "Against 183 pKa values of complexes and oxoacids that were measured, or follow from measured constants, ωB97M-V's values with 12 outer waters were 1.6 powers of ten off on average (26% of their mean size), with a mean error of −0.3. The other methods' average misses were: PBE0-D3(BJ) 2.2, r²SCAN-D4 2.6, CCSD(T) 2.1 (on 81). Between like-charged cases that differ only in the ion or the ligand, the 1548 changes were off by 55% of their measured mean size, and 90% of the 1221 of a power of ten or more had the right sign. Within one oxidation state, the 563 changes were off by 80% of their measured mean size, and 85% of the 362 of a power of ten or more had the right sign. The check of ωB97M-V, whose marks were 2 powers of ten, 50% and 85%, was missed. For the 15 with this case's charges, the mean error was −0.6, with a standard deviation of 1.4. Too few have this ion or this ligand to give an error for those.", "scatter": "Independent searches of one solute's outer waters scatter by about 6 kJ/mol, which here is a standard deviation of about 1.4 in the value.", "pKa": {"ωB97M-V": -0.8, "PBE0-D3(BJ)": -0.8, "r²SCAN-D4": -2.1}, "agreement": "The 3 methods agree in sign, and span 1.3. They share the structures and the model of the water, whose errors aren't in that spread."}, {"model": "with no outer waters", "equation": "[Ti(NH₃)(H₂O)₅]³⁺ ⇌ [Ti(NH₃)(OH)(H₂O)₄]²⁺ + H⁺", "known_error": "Against 184 pKa values of complexes and oxoacids that were measured, or follow from measured constants, ωB97M-V's values with no outer waters were 3.7 powers of ten off on average (61% of their mean size), with a mean error of −1.6. The other methods' average misses were: PBE0-D3(BJ) 3.7, r²SCAN-D4 3.6, LC-ωPBE-D3(BJ) 3.8, CCSD(T) 4.3 (on 98). Between like-charged cases that differ only in the ion or the ligand, the 1583 changes were off by 91% of their measured mean size, and 87% of the 1256 of a power of ten or more had the right sign. Within one oxidation state, the 564 changes were off by 118% of their measured mean size, and 85% of the 363 of a power of ten or more had the right sign. The check of ωB97M-V, whose marks were 2 powers of ten, 50% and 85%, was missed. For the 15 with this case's charges, the mean error was −6.8, with a standard deviation of 3.8. Too few have this ion or this ligand to give an error for those.", "pKa": {"ωB97M-V": -7.3, "PBE0-D3(BJ)": -5.0, "r²SCAN-D4": -7.0, "LC-ωPBE-D3(BJ)": -4.4}, "agreement": "The 4 methods agree in sign, and span 2.9, or 40% of ωB97M-V's value. They share the structures and the model of the water, whose errors aren't in that spread.", "in_another_continuum": {"ωB97M-V in C-PCM": -14.3}}], "free_energy's_parts_kJ_per_mol": {"ωB97M-V energy in a vacuum": 148.3, "ωB97M-V SMD solvation": 979.2, "the protons' cited hydration": -1112.5, "B3LYP-D4 nuclear motion, with spin and symmetry": -56.8, "total with no outer waters": -41.8, "ωB97M-V change to the model with outer waters": 37.0, "total with 12 outer waters": -4.8}, "species": [{"species": "[Ti(NH₃)(H₂O)₅]³⁺", "spin": "doublet", "spins_tried": ["doublet"], "ωB97M-V_⟨S²⟩": 0.751, "coordination_number": 6, "shape": "octahedral", "opposite_each_other": ["H₂O and H₂O", "H₂O and H₂O", "H₂O and NH₃"], "bonds_to_the_centre": [{"donor": "NH₃", "B3LYP-D4_lengths_Å": [2.156], "ωB97M-V_bond_orders": [0.43]}, {"donor": "H₂O", "B3LYP-D4_lengths_Å": [2.043, 2.043, 2.056, 2.056, 2.09], "ωB97M-V_bond_orders": [0.43, 0.43, 0.41, 0.41, 0.38]}], "ωB97M-V_charges_e": {"Ti": 1.52, "NH₃": 0.27, "H₂O, on average": 0.24}, "ωB97M-V_spin_on_the_centre": 0.99, "most_positive_proton": {"on": "O", "ωB97M-V_charge_e": 0.455, "B3LYP-D4_bond_length_Å": 0.972}, "ωB97M-V_levels_eV": {"highest filled": -9.896, "lowest empty": -0.292}, "ωB97M-V_dipole_D": 1.8, "ωB97M-V_SMD_solvation_energy_kJ_per_mol": -1903.9, "B3LYP-D4_zero_point_energy_kJ_per_mol": 421.1, "symmetry_number": 4, "searched": {"relaxations by the learned potential": 132, "constitutions ranked by DFT": 4, "forms that DFT began to relax": 7}, "other_forms": [{"form": "[Ti(NH₃)(H₂O)₆]³⁺", "spin": "doublet", "shape": "pentagonal bipyramidal", "donors": {"NH₃": 1, "H₂O": 6}, "free_energy_above_it_with_no_outer_waters_kJ_per_mol": {"ωB97M-V": 24.0, "PBE0-D3(BJ)": 29.2, "r²SCAN-D4": 21.1, "LC-ωPBE-D3(BJ)": 31.3}}], "B3LYP-D4_harmonic_wavenumbers_cm⁻¹": "32 59 93 100 112 131 142 146 159 169 172 178 186 192 213 218 255 269 276 314 369 386 428 437 442 450 542 556 576 585 591 611 624 1243 1563 1564 1565 1568 1570 1570 1573 3434 3542 3545 3720 3722 3724 3725 3730 3802 3805 3806 3807 3809", "B3LYP-D4_atoms_Å": "Ti 0.000 0.000 0.000; N -1.854 1.028 0.392; H -1.877 1.443 1.329; H -2.662 0.399 0.327; H -2.017 1.788 -0.277; O 1.028 1.758 0.172; O -0.919 -1.814 -0.194; O 1.821 -0.949 -0.387; O -0.320 0.371 -1.997; O 0.174 -0.324 2.023; H -0.273 -1.036 2.510; H -1.024 -2.476 0.510; H 1.446 2.098 0.981; H 2.604 -0.455 -0.689; H -0.123 1.206 -2.452; H 1.858 -1.834 -0.789; H 1.170 2.404 -0.540; H -1.295 -2.178 -1.014; H -0.851 -0.182 -2.595; H 0.488 0.332 2.669", "its_clusters_with_outer_waters": [{"hydrogen_bonds_given_to_the_outer_waters": 10, "hydrogen_bonds_taken_from_them": 1, "ωB97M-V_charge_on_them_e": 0.78, "B3LYP-D4_bonds_to_the_centre_Å": {"NH₃": [2.179], "H₂O": [2.041, 2.056, 2.064, 2.081, 2.089]}, "ωB97M-V_chemical_potential_less_that_with_no_outer_waters_kJ_per_mol": -60.3}], "the_first_cluster's_B3LYP-D4_atoms_Å": "Ti 0.000 0.000 0.000; N -1.643 -0.012 1.431; H -1.402 -0.499 2.300; H -2.475 -0.474 1.051; H -1.929 0.937 1.691; O 0.746 1.760 0.713; O -0.564 -1.890 -0.664; O 1.383 -0.004 -1.533; O -1.376 0.875 -1.304; O 1.211 -0.956 1.358; H 1.527 -1.867 1.133; H 0.115 -2.597 -0.565; H 1.484 1.683 1.374; H 1.934 0.833 -1.691; H -1.134 1.712 -1.797; H 1.086 -0.299 -2.443; H 0.869 2.606 0.189; H -0.989 -1.933 -1.557; H -1.707 0.235 -1.980; H 1.898 -0.431 1.845; O 1.263 2.069 -4.333; H 1.542 2.557 -5.146; H 2.003 2.131 -3.691; O 5.189 1.406 1.589; H 5.206 1.125 0.641; H 5.835 0.837 2.035; O 0.664 -0.528 -4.041; H 0.871 0.399 -4.334; H 1.242 -1.115 -4.551; O 2.675 0.993 2.423; H 3.625 1.140 2.155; H 2.623 1.190 3.370; O 1.919 3.397 -6.640; H 2.724 3.068 -7.070; H 2.083 4.345 -6.511; O 1.706 -3.263 0.101; H 1.906 -4.163 0.402; H 2.490 -2.953 -0.406; O -0.627 3.040 -2.667; H -1.312 3.572 -3.099; H -0.008 2.736 -3.385; O 2.875 2.063 -2.049; H 3.741 1.753 -1.693; H 2.563 2.817 -1.509; O -1.719 -1.246 -2.989; H -0.949 -1.048 -3.574; H -2.421 -1.610 -3.549; O 3.593 -1.708 -1.261; H 3.788 -2.073 -2.138; H 2.795 -1.148 -1.391; O 1.153 3.869 -0.802; H 1.077 4.767 -0.448; H 0.450 3.767 -1.491; O 5.047 0.691 -1.050; H 5.885 0.667 -1.536; H 4.662 -0.214 -1.130"}, {"species": "[Ti(NH₃)(OH)(H₂O)₄]²⁺", "spin": "doublet", "spins_tried": ["doublet"], "ωB97M-V_⟨S²⟩": 0.752, "coordination_number": 6, "shape": "octahedral", "opposite_each_other": ["H₂O and H₂O", "H₂O and NH₃", "H₂O and OH"], "bonds_to_the_centre": [{"donor": "NH₃", "B3LYP-D4_lengths_Å": [2.197], "ωB97M-V_bond_orders": [0.38]}, {"donor": "OH", "B3LYP-D4_lengths_Å": [1.82], "ωB97M-V_bond_orders": [1.04]}, {"donor": "H₂O", "B3LYP-D4_lengths_Å": [2.103, 2.122, 2.188, 2.189], "ωB97M-V_bond_orders": [0.36, 0.34, 0.27, 0.29]}], "ωB97M-V_charges_e": {"Ti": 1.4, "NH₃": 0.23, "H₂O, on average": 0.18, "OH": -0.37}, "ωB97M-V_spin_on_the_centre": 1.01, "most_positive_proton": {"on": "O", "ωB97M-V_charge_e": 0.445, "B3LYP-D4_bond_length_Å": 0.972}, "ωB97M-V_levels_eV": {"highest filled": -8.774, "lowest empty": 0.352}, "ωB97M-V_dipole_D": 9.42, "ωB97M-V_SMD_solvation_energy_kJ_per_mol": -924.7, "B3LYP-D4_zero_point_energy_kJ_per_mol": 387.1, "symmetry_number": 1, "searched": {"relaxations by the learned potential": 132, "constitutions ranked by DFT": 4, "forms that DFT began to relax": 6}, "B3LYP-D4_harmonic_wavenumbers_cm⁻¹": "16 50 81 101 112 118 137 145 154 162 172 174 184 197 227 238 244 257 286 305 326 362 391 400 414 546 566 571 585 594 599 689 1224 1568 1578 1579 1582 1587 1589 3442 3548 3551 3738 3741 3742 3749 3813 3816 3816 3826 3828", "B3LYP-D4_atoms_Å": "Ti 0.000 0.000 0.000; N 0.431 -0.242 -2.141; H 0.626 0.653 -2.601; H 1.246 -0.840 -2.309; H -0.349 -0.665 -2.653; O 2.034 0.409 0.344; O -0.007 -1.774 0.403; O -0.440 0.619 2.053; O -0.127 2.145 -0.412; O -2.081 0.114 -0.400; H -0.679 -2.460 0.524; H -0.445 1.573 2.236; H -2.444 0.307 -1.280; H -0.979 2.610 -0.380; H 2.330 0.874 1.144; H 0.097 0.218 2.757; H 0.540 2.755 -0.057; H 2.680 0.607 -0.354; H -2.689 0.510 0.246", "its_clusters_with_outer_waters": [{"hydrogen_bonds_given_to_the_outer_waters": 10, "hydrogen_bonds_taken_from_them": 2, "ωB97M-V_charge_on_them_e": 0.61, "B3LYP-D4_bonds_to_the_centre_Å": {"NH₃": [2.216], "OH": [1.854], "H₂O": [2.102, 2.123, 2.142, 2.185]}, "ωB97M-V_chemical_potential_less_that_with_no_outer_waters_kJ_per_mol": -30.4}], "the_first_cluster's_B3LYP-D4_atoms_Å": "Ti 0.000 0.000 0.000; N -0.372 -0.681 -2.076; H 0.264 -0.244 -2.748; H -0.266 -1.693 -2.188; H -1.325 -0.447 -2.372; O 2.001 0.384 -0.517; O 0.310 -1.677 0.728; O 0.312 1.000 1.918; O -0.439 1.936 -0.754; O -2.107 -0.078 0.378; H -0.314 -2.148 1.306; H 0.015 1.948 1.956; H -2.655 -0.052 -0.459; H -1.346 2.338 -0.756; H 2.537 0.819 0.188; H -0.106 0.546 2.697; H 0.216 2.651 -0.959; H 2.225 0.836 -1.379; H -2.526 0.608 0.964; O 1.384 3.849 -1.301; H 1.762 4.085 -0.416; H 1.043 4.673 -1.680; O -0.319 3.630 2.090; H 0.574 3.976 1.851; H -0.900 3.887 1.358; O -2.128 -2.053 2.348; H -2.946 -2.535 2.541; H -2.332 -1.463 1.589; O -5.974 -0.559 -2.186; H -6.403 -0.761 -1.340; H -6.576 0.069 -2.618; O 2.972 1.612 1.719; H 2.097 1.314 2.062; H 3.643 1.259 2.322; O -3.378 0.357 -1.908; H -3.402 1.314 -1.705; H -4.318 0.074 -1.997; O -2.042 2.410 3.999; H -1.349 2.916 3.530; H -1.659 1.513 4.117; O 2.457 1.776 -2.736; H 2.178 2.630 -2.329; H 3.388 1.896 -2.980; O -0.969 -0.190 3.966; H -0.433 -0.608 4.657; H -1.443 -0.925 3.500; O 2.241 4.198 1.258; H 2.834 4.897 1.573; H 2.668 3.337 1.491; O -3.437 1.816 1.765; H -4.336 1.537 1.995; H -2.998 2.071 2.622; O -2.955 2.883 -0.703; H -3.222 2.672 0.224; H -3.142 3.823 -0.838"}], "run_times": ["a search by a learned potential (OrbMol-v2, with a cheap continuum), with single points and forces by B3LYP-D4 in C-PCM water in PySCF, 2 runs (22 to 23 atoms): 262 to 265 s each on 8 vCPUs (AMD EPYC, Intel Xeon).", "relaxation of the likeliest forms by B3LYP-D4 in C-PCM water, in PySCF, 2 runs (22 to 23 atoms): 772 to 1,537 s each on 8 vCPUs (AMD EPYC, Intel Xeon).", "a search by a learned potential (OrbMol-v2, with a cheap continuum), with single points by B3LYP-D4 in C-PCM water in PySCF (3 atoms): 18 s on 8 vCPUs (AMD EPYC).", "relaxation of the likeliest forms by B3LYP-D4 in C-PCM water, in PySCF (3 atoms): 17 s on 4 vCPUs (AMD EPYC).", "vibrations by B3LYP-D4 in C-PCM water, in PySCF (3 atoms): 5 s on 4 vCPUs (AMD EPYC).", "def2-TZVPD single points in PySCF, in four functionals in SMD water, and in ωB97M-V also in C-PCM and a vacuum, 9 runs (3 to 23 atoms): 11 to 1,172 s each on 4 vCPUs (AMD EPYC, Intel Xeon).", "vibrations by B3LYP-D4 in C-PCM water, in PySCF, 3 runs (19 to 23 atoms): 311 to 856 s each on 16 vCPUs (AMD EPYC).", "a search of outer waters by a learned potential (OrbMol-v2, with a cheap continuum), 2 runs (55 to 56 atoms): 654 to 934 s each on 32 vCPUs (Intel Xeon).", "relaxation with outer waters by B3LYP-D4 in C-PCM water, in PySCF, 4 runs (55 to 56 atoms): 992 to 3,598 s each on 16 vCPUs (AMD EPYC, Intel Xeon).", "a search of outer waters by a learned potential (OrbMol-v2, with a cheap continuum), with a closed-shell stand-in for the centre, 2 runs (55 to 56 atoms): 1,513 to 2,311 s each on 32 vCPUs (AMD EPYC).", "vibrations with outer waters by B3LYP-D4 in C-PCM water, in PySCF, 6 runs (55 to 56 atoms): 1,889 to 2,427 s each on 32 vCPUs (AMD EPYC, Intel Xeon).", "def2-TZVPD single points in PySCF, in three functionals in SMD water, 2 runs (55 to 56 atoms): 1,453 to 1,543 s each on 16 vCPUs (AMD EPYC, Intel Xeon)."]}